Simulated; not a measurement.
{"formula": "C10H18N4O4S3", "space_group": "P-1", "property": "Bader charges", "method": {"name": "r²SCAN+rVV10, with Bader's analysis of the density", "program": "our DFT code", "known_error": "In our tests on over 100 crystals, our DFT code's and VASP's mean charges of an element differed by 0.01 e in the median, and by about 0.3 e at most, in perchlorates, where our DFT code's match a calculation with all the electrons."}, "notes": ["Sites are numbered by element in the order of the structure's list, and are given only where an element's atoms differ by 0.05 e or more.", "A Bader charge is not an oxidation state: in a salt it's usually smaller, and in an alloy it also counts how the atoms share the space.", "Our own script averages the atoms' charges, and gives any maximum of the density on a bond between two like atoms of a non-metal or metalloid to those atoms.", "The remaining notes are on the crystal's structure and ground state.", "In a crystal of molecules, the gap in r²SCAN+rVV10 was typically 35 to 45% narrower than by G₀W₀ in our tests."], "structure": {"cell": {"a": 5.627, "b": 11.078, "c": 13.908, "alpha": 113.97, "beta": 102.62, "gamma": 89.79}, "sites": [["C", "2i", 0.017, 0.1583, 0.4896], ["C", "2i", 0.1508, 0.334, 0.9902], ["C", "2i", 0.1296, 0.9317, 0.734], ["C", "2i", 0.2399, 0.4202, 0.3732], ["C", "2i", 0.1804, 0.8984, 0.055], ["C", "2i", 0.239, 0.0919, 0.463], ["C", "2i", 0.2124, 0.7805, 0.9586], ["C", "2i", 0.2699, 0.7259, 0.3063], ["C", "2i", 0.4493, 0.3087, 0.2321], ["C", "2i", 0.4513, 0.3512, 0.8103], ["H", "2i", -0.0378, 0.8895, 0.7403], ["H", "2i", 0.0453, 0.304, 0.9074], ["H", "2i", 0.0586, 0.4013, 0.3188], ["H", "2i", -0.0093, 0.9224, 0.044], ["H", "2i", 0.1121, 0.0323, 0.7401], ["H", "2i", 0.1903, -0.0072, 0.3979], ["H", "2i", 0.2643, 0.4261, 0.0159], ["H", "2i", 0.2679, 0.2581, -0.0028], ["H", "2i", 0.2687, 0.3415, 0.4013], ["H", "2i", 0.2545, 0.5157, 0.4418], ["H", "2i", 0.2253, 0.8787, 0.1275], ["H", "2i", 0.3471, 0.1489, 0.4367], ["H", "2i", 0.2808, 0.9312, 0.798], ["H", "2i", 0.2983, 0.9836, 0.0671], ["H", "2i", 0.3498, 0.0848, 0.5351], ["H", "2i", 0.3375, 0.2582, 0.7821], ["H", "2i", 0.3401, 0.4336, 0.8352], ["H", "2i", 0.3992, 0.6402, 0.1217], ["O", "2i", 0.1831, 0.7911, 0.2573], ["O", "2i", 0.2023, 0.7246, 0.3934], ["O", "2i", 0.3339, 0.2053, 0.2098], ["O", "2i", 0.3867, 0.675, 0.8216], ["N", "2i", 0.0135, 0.2063, 0.5905], ["N", "2i", 0.4296, 0.4257, 0.3169], ["N", "2i", 0.3716, 0.798, 0.9106], ["N", "2i", 0.4505, 0.6442, 0.2777], ["S", "2i", 0.0461, 0.6274, 0.9167], ["S", "2i", 0.2157, 0.8285, 0.6102], ["S", "2i", 0.3983, 0.4315, 0.6458]], "relaxed_in": "r²SCAN+rVV10", "starting_structure": "a measured one from the Crystallography Open Database"}, "values": {"mean_charges_e": {"C": 0.55, "H": 0.07, "O": -1.04, "N": -0.98, "S": 0.43}, "charges_of_unlike_sites_e": {"C1": 0.52, "C2": -0.16, "C3": -0.16, "C4": 0.31, "C5": -0.02, "C6": -0.02, "C7": 0.54, "C8": 2.1, "C9": 2.09, "C10": 0.31, "H1": 0.1, "H2": 0.1, "H3": 0.06, "H4": 0.05, "H5": 0.08, "H6": 0.1, "H7": 0.06, "H8": 0.08, "H9": 0.05, "H10": 0.06, "H11": 0.08, "H12": 0.07, "H13": 0.1, "H14": 0.1, "H15": 0.04, "H16": 0.06, "H17": 0.07, "H18": 0.04, "O1": -1.24, "O2": -0.84, "O3": -1.23, "O4": -0.84, "N1": -0.66, "N2": -1.32, "N3": -0.66, "N4": -1.29, "S1": 0.13, "S2": 0.15, "S3": 0.99}, "mean_basin_volumes_Å3": {"C": 8.4, "H": 6.2, "O": 14.7, "N": 12.8, "S": 23.9}}, "ground_state": {"method": "r²SCAN+rVV10", "program": "our DFT code", "energy_above_hull_meV_per_atom": 290, "magnetic_order": "none"}, "notes_on_the_results": {"notes": ["The basins leave out 2% of the cell, where the density is under 0.001 electrons per bohr³.", "The remaining notes are on the crystal's structure and ground state.", "Its volume ends 7% smaller than in the measured structure from which it began. The calculation leaves out thermal and zero-point expansion."]}, "run_times": {"this_property": ["Our DFT code, r²SCAN+rVV10 single point with Bader charges (78 atoms, 63 k-points): 46 s on 16 vCPUs (AMD EPYC)."]}}